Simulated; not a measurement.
{"material": "amorphous Ge₂₅Sb₁₅Se₆₀", "nominal_atomic_percent": {"Ge": 25.0, "Sb": 15.0, "Se": 60.0}, "how_its_cells_were_made": "A learned potential (a NEP) cooled 6 melts of about 100 atoms (starting temperature 1200 K) at 0.7 K/ps, under 0.3 GPa, and another, PET-MAD, annealed them. VASP, in r²SCAN+rVV10 without spin, then relaxed each glass's atoms and volume at 0 K. The melts were cooled under a load, which was chosen to bring six trial glasses near their measured densities. So fast a quench leaves more disorder than a real glass has, and the composition may really crystallise or unmix.", "cell": "Number 4 of 6. One cell's values scatter about the glass's.", "atoms_in_the_cell": {"Ge": 26, "Sb": 16, "Se": 62}, "structure": {"method": "A learned potential's quench, last relaxed in r²SCAN+rVV10 by our DFT code.", "cubic_cell_side_angstrom": 14.613, "positions_angstrom": {"Ge": [[6.81, 9.93, 10.16], [2.79, 1.49, 12.14], [3.32, 7.64, 8.67], [5.91, 1.42, 14.03], [14.25, 12.99, 5.28], [8.25, 4.46, 11.15], [5.94, 6.99, 11.0], [6.61, 12.92, 5.37], [2.92, 1.97, 5.52], [0.75, 7.66, 14.4], [7.21, 1.79, 8.66], [3.93, 9.83, 6.14], [10.01, 11.38, 10.46], [11.91, 4.35, 11.75], [10.69, 14.4, 9.38], [8.41, 6.27, 4.21], [0.28, 13.79, 11.2], [7.02, 12.93, 0.86], [8.86, 2.24, 11.97], [4.58, 13.97, 7.19], [11.83, 5.53, 4.59], [5.05, 0.86, 2.79], [12.92, 0.03, 1.95], [4.99, 12.07, 3.56], [7.36, 7.24, 1.48], [9.43, 3.48, 6.45]], "Sb": [[12.82, 7.94, 0.72], [14.16, 0.99, 13.19], [3.04, 10.01, 9.9], [10.41, 13.49, 5.26], [3.52, 7.1, 2.3], [12.03, 11.21, 2.14], [11.85, 3.85, 1.05], [0.04, 1.01, 7.88], [9.19, 10.27, 1.96], [5.06, 11.98, 9.15], [2.02, 4.95, 4.73], [0.37, 8.34, 6.38], [2.86, 5.34, 12.62], [11.73, 6.12, 8.53], [13.17, 8.54, 9.78], [0.38, 11.52, 14.37]], "Se": [[13.24, 5.44, 2.65], [7.15, 4.15, 9.1], [10.45, 7.44, 4.53], [10.89, 3.38, 8.22], [5.88, 11.01, 1.59], [2.0, 10.54, 7.36], [5.21, 1.87, 4.92], [4.27, 7.49, 6.47], [8.63, 11.69, 4.61], [12.97, 9.52, 7.37], [11.22, 13.12, 11.46], [10.77, 0.14, 2.87], [8.2, 5.09, 2.15], [13.81, 2.21, 1.41], [6.99, 8.12, 3.7], [3.37, 10.3, 3.92], [7.25, 14.6, 2.59], [4.1, 5.77, 9.99], [0.1, 13.52, 2.89], [9.52, 12.41, 8.37], [7.76, 5.21, 6.21], [6.74, 5.5, 12.69], [10.15, 5.9, 11.32], [13.39, 4.57, 9.97], [4.73, 2.51, 1.14], [5.64, 13.72, 13.7], [4.92, 1.25, 8.69], [0.61, 11.51, 11.79], [13.42, 5.69, 6.37], [6.01, 10.83, 6.88], [8.89, 8.34, 0.09], [3.46, 13.75, 2.74], [5.1, 9.06, 11.86], [4.96, 2.45, 12.12], [4.38, 5.06, 3.6], [12.08, 11.58, 4.9], [12.7, 10.22, 14.01], [12.68, 13.76, 14.33], [2.1, 9.55, 0.23], [10.72, 3.44, 4.41], [1.94, 0.51, 14.14], [1.47, 3.4, 11.57], [8.15, 10.98, 11.86], [1.08, 7.14, 12.06], [11.22, 2.12, 12.25], [7.53, 7.49, 9.43], [5.25, 7.27, 0.38], [13.9, 13.44, 9.01], [8.23, 0.49, 10.47], [10.71, 9.13, 10.3], [13.5, 9.18, 2.89], [2.46, 14.55, 10.39], [1.07, 6.88, 8.43], [2.74, 3.84, 6.97], [2.19, 14.52, 6.51], [8.27, 1.35, 6.55], [1.79, 5.68, 0.78], [13.18, 0.58, 5.83], [9.21, 12.3, 0.3], [8.23, 1.92, 14.23], [1.44, 2.57, 3.81], [13.16, 4.96, 13.69]]}}, "density": {"method": "The volume that VASP's r²SCAN+rVV10 gave after the learned potential's quench.", "known_error": "It was about 4% under the measured density in 32 chalcogenide glasses and films.", "g_per_cm3": 4.65}, "thermal_conductivity": {"method": "Calculated by the harmonic theory of Allen and Feldman, in r²SCAN+rVV10 without spin, by our plane-wave PAW DFT code. That relaxed the cell's atoms again at its volume, to 0.003 eV/Å, and found its force constants by perturbation theory, at 300 eV and Γ. They were interpolated to 4×4×4 wavevectors, with the long-ranged forces of the Born charges. A mode's diffusivity sums its couplings to the others by the heat flux, and we gave that sum's delta function a Gaussian's standard deviation of 0.37 meV, which is four spacings of the lower half of the modes. The modes have Bose–Einstein statistics, and the structure is frozen at every temperature. Anharmonicity, the long free paths of sound waves, any electrons' heat and a film's interfaces are left out.", "known_error": "It usually reads low, and it failed its check on changes. For about 35 chalcogenide glasses and films at room temperature, it gave a median of about 0.75 of the measured value, and 0.6 to 1.15 for eight in ten. Most bulk selenides read about 0.7, as did Ge₂Sb₂Te₅, the best-measured film, while one laboratory's films and two Te-rich glasses mostly read high. It followed the changes among bulk Ge–Ga–Se glasses, but among like tellurides it did worse than assuming none. Other temperatures are unchecked, and many such glasses soften or crystallise below 600 K.", "at_300_k_w_per_m_k": 0.151, "along_x_y_and_z_at_300_k_w_per_m_k": [0.153, 0.15, 0.152], "by_temperature_w_per_m_k": {"100 K": 0.136, "150 K": 0.144, "200 K": 0.148, "250 K": 0.15, "300 K": 0.151, "400 K": 0.153, "500 K": 0.153, "600 K": 0.153}}, "dielectric_response": {"method": "Perturbation theory in r²SCAN+rVV10 by our DFT code, on one shifted k-point, with the ions' part from the harmonic modes at Γ. One soft mode can dominate that part in a cell.", "known_error": "These weren't checked against measurements, and defect levels in a quenched cell's gap can inflate them. In 99 chalcogenide cells the electronic constant was a median 6% above that of a method in VASP, and the static one 9%. In this cell, the program warned that the k-points may be too few for this response.", "electronic_dielectric_constant": 9.22, "static_dielectric_constant": 17.4, "mean_born_charges_e": {"Ge": 2.38, "Sb": 2.4, "Se": -1.62}}, "run_times": ["r²SCAN+rVV10 relaxation, perturbation theory with a field and Allen–Feldman sums in our DFT code (104 atoms): 1,303 s on 16 vCPUs (AMD EPYC)."]}